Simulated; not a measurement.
{"formula": "CsRbCuAs", "space_group": "P2_1/m", "property": "band gap", "method": {"name": "HSE06, without phonons or spin–orbit coupling, but for the values that name the coupling", "program": "dft", "known_error": "In our tests on 80 compounds of Cu or Ag, HSE06 missed the measured gap by 0.35 eV on average, and was usually too narrow."}, "notes": ["Coordinates of k are in the reciprocal axes of the conventional cell."], "structure": {"cell": {"a": 6.167, "b": 6.163, "c": 7.159, "beta": 110.45}, "sites": [["Cs", "2e", 0.4429, 0.25, 0.8307], ["Rb", "2e", 0.7922, 0.25, 0.5134], ["Cu", "2a", 0, 0, 0], ["As", "2e", 0.1836, 0.25, 0.2455]], "relaxed_in": "r²SCAN+rVV10", "starting_structure": "a calculated one from the Open Quantum Materials Database"}, "values": {"band_gap_eV": 1.56, "gap_type": "indirect", "valence_top_at": "Γ", "conduction_bottom_at": "zone-boundary point k = (0, 0, 0.5)", "least_direct_gap_eV": 1.66, "least_direct_gap_at": "zone-boundary point k = (0, 0, 0.5)", "band_gap_with_spin_orbit_eV": 1.55}, "ground_state": {"method": "r²SCAN+rVV10", "program": "dft", "energy_above_hull_meV_per_atom": 0, "band_gap_eV": 1.02, "magnetic_order": "none"}, "notes_on_the_results": {"notes": ["The gap with spin–orbit coupling is HSE06's, less the 0.01 eV that the coupling takes from the gap in r²SCAN on this structure."]}, "run_times": {"this_property": ["HSE06 single point with band energies (8 atoms, 72 k-points, bands at 3 k-points): 30 s on 16 vCPUs (Intel Xeon).", "r²SCAN single point, 2 runs (8 atoms): 14 s (36 k-points) and 31 s (144 k-points) on 4 vCPUs (Intel Xeon).", "r²SCAN single point with band energies, 2 runs (8 atoms, 36 k-points): 19 s (bands at 29 k-points) and 27 s (bands at 102 k-points) on 4 vCPUs (Intel Xeon).", "r²SCAN+SOC single point with band energies (8 atoms, 36 k-points, with a search for the band edges over many further k-points): 12 s on 16 vCPUs (Intel Xeon).", "Together these used 17 vCPU-minutes.", "Of these, the runs added for a study of the band edges with spin–orbit coupling (methods run: r²SCAN, r²SCAN+SOC) used 9.3 vCPU-minutes.", "A calculation may also rest on runs that weren't added for it."]}}